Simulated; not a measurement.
{"formula": "AgSbO3", "space_group": "Fd-3m", "property": "each d shell's own U and V, and the gap and moments with them", "method": {"name": "linear response for U and V in r²SCAN, starting from the crystal as relaxed in r²SCAN", "program": "dft", "settings": {"element": "Ag"}, "run_in": "r²SCAN+U+V", "as_run": ["Linear response in the DFT code, in r²SCAN, gives this crystal no U. Ag has a full d shell, with every orbital at least 98% filled, and a full shell barely responds to a shift of its levels, so that a U from it would mean nothing."], "in_general": "U, the repulsion within a d shell, and V, that with the ligands' p shells, come from their occupations' response to shifted levels, self-consistently in r²SCAN, on the ground state's structure and magnetic order. A U belongs to its functional and orbitals, here the 2+ ions'. Gaps missed measured ones by 0.4 eV on average in chlorides, bromides and chalcogenides, and 1 in oxides. MnF₂'s is over 3 eV too narrow. The DFT code calculates the states, their responses and each U and V. Our own scripts take means, gaps and orbitals' shares from its outputs, and the middle of any V that it gives only as a range."}, "structure": {"origin_choice": 2, "cell": {"a": 10.285}, "sites": [["Ag", "16c", 0, 0, 0], ["Sb", "16d", 0.5, 0.5, 0.5], ["O", "48f", 0.4257, 0.125, 0.125]], "relaxed_in": "r²SCAN", "starting_structure": "a measured one from the Crystallography Open Database"}, "values": {"mean_U_by_linear_response_in_r²SCAN_in_eV": null, "mean_V_to_the_ligands_by_linear_response_in_r²SCAN_in_eV": null, "band_gap_by_r²SCAN+U+V_in_eV": null, "band_gap_by_r²SCAN+U_with_its_own_U_and_no_V_in_eV": null, "largest_moment_of_an_atom_by_r²SCAN+U+V_in_μB": null}, "notes_on_the_results": {"notes": ["Linear response in the DFT code, in r²SCAN, gives this crystal no U. Ag has a full d shell, with every orbital at least 98% filled, and a full shell barely responds to a shift of its levels, so that a U from it would mean nothing."]}, "run_times": {"this_calculation": ["r²SCAN+U+V ground state (20 atoms, 2×2×2 k-mesh): 2 s on 16 vCPUs (AMD EPYC)."]}}